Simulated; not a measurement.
{"material": "bilayer Mg₂Tl₂Se₅", "family": "van der Waals bilayers", "design": {"layer": "Mg2Tl2Se5"}, "joint": "bilayer Mg₂Tl₂Se₅", "method": "Two layers in vacuum, at 0 K, with their atoms and lattice relaxed in r²SCAN+rVV10 (PAW, 500 eV, and 700 eV for the lattice). They are also pressed up to 1.2 Å closer and relaxed again, and the lower minimum is kept. Stiffnesses are those between the layers' centres of mass, with each plane of atoms free to move as a whole, and that for shear is the mean of two directions. The parted layers keep the joint's lattice. Where a crystal has two unlike gaps that alternate, only one is calculated. Band gaps are found on a k-mesh, where any spin–orbit shift is r²SCAN's, and any shift to HSE06 is interpolated from a mesh that may be coarser. Energies and forces have no spin–orbit coupling or dipole correction. No other stacking, magnetic order or charge-density wave is sought.", "check_against_measurements": {"summary": "Against the shear modes of few-layer graphene, hBN and 18 stacks of chalcogenides, measured by Raman scattering or pump and probe, the mean shear stiffness was 38% off in a change between two of them, and it met the check's bar only without Bi₂Te₃ (Zhao et al., 2014), which had been set aside beforehand. It was too low in every case, and by 26 to 62% in the tellurides, among them MnBi₂Te₄ (Bartram et al., 2022), the only magnet or ternary, and one crystal's softer direction was threefold off (Froehlicher et al., 2017). Against breathing modes the normal stiffness was too low in 17 of 20 crystals, and most of its error is from Bi₂Te₃ and MnBi₂Te₄, whose measurements others contradict. The gap was 0.15 Å wider on average than 26 bulk crystals' (Crystallography Open Database), or 0.08 Å without the four whose outermost atoms are pnictogens. The work of separation missed its bar, and at 0.19 J/m² off in a change did no better than predicting none.", "properties": {"shear stiffness": {"bar": "met", "least_change_taken_as_resolved": "40%"}, "normal stiffness": {"bar": "missed, with an error in a change of 76% on all 20 crystals, against a bar of 28%, and 104% for predicting no change", "least_change_taken_as_resolved": "80%"}, "gap between the layers": {"bar": "missed, with an error in a change of 0.33 Å, against a bar of 0.15, and 0.64 for predicting no change", "least_change_taken_as_resolved": "0.35 Å"}}, "failed": {"work of separation": "an error in a change of 0.19 J/m², against a bar of 0.10 and 0.19 for predicting no change"}}, "start": "The layers began as they lie in a library's structure of the crystal, which a learned potential had relaxed. The library doesn't list that structure as measured. Their gap began at 4.29 Å. Once relaxed, they were pressed 1.2 Å closer and relaxed again, which led to the same energy, within 0.002 J/m².", "spins": "The calculation has no spin polarisation.", "k_mesh": [15, 15], "values": {"normal_stiffness_GPa_per_nm": 40.3, "breathing_mode_per_cm": 15.0, "breathing_mode_share_of_rigid_motion": 0.98, "shear_stiffness_GPa_per_nm": 8.8, "shear_modes_per_cm": [6.7, 6.7], "gap_between_outermost_nuclei_angstrom": 3.009, "nearest_atoms": "Se–Se", "nearest_distance_angstrom": 3.81, "work_of_separation_J_per_m2": 0.28, "rigid_pull_angstrom_and_J_per_m2": [[-0.3595, 0.0474], [-0.1795, 0.0098], [0.0005, 0.0], [0.1805, 0.0069], [0.3605, 0.0231], [0.5405, 0.044], [0.7205, 0.0664], [0.9005, 0.0885], [1.0805, 0.1094]], "one_layer_as_it_lies_in_the_joint": {"method": "HSE06 plus r²SCAN's spin–orbit shift", "band_gap_eV": 1.23}, "bilayer": {"method": "HSE06 plus r²SCAN's spin–orbit shift", "band_gap_eV": 0.94}}, "structure_before_relaxing": {"lattice_angstrom": [[4.1459, 0.0, 0.0], [-2.073, 3.5905, 0.0], [0.0, 0.0, 45.36]], "symbols": ["Mg", "Se", "Mg", "Se", "Se", "Tl", "Tl", "Se", "Se", "Mg", "Se", "Mg", "Se", "Se", "Tl", "Tl", "Se", "Se"], "positions_angstrom": [[0.0, 2.394, 15.352], [0.0, 0.0, 13.767], [2.073, 1.197, 12.183], [2.073, 1.197, 16.609], [0.0, 2.394, 10.926], [2.073, 1.197, 19.216], [0.0, 2.394, 8.319], [0.0, 2.394, 20.535], [2.073, 1.197, 7.0], [0.0, 2.394, 33.177], [0.0, 0.0, 31.593], [2.073, 1.197, 30.008], [2.073, 1.197, 34.434], [0.0, 2.394, 28.751], [2.073, 1.197, 37.041], [0.0, 2.394, 26.144], [0.0, 2.394, 38.36], [2.073, 1.197, 24.825]], "layer": [0, 0, 0, 0, 0, 0, 0, 0, 0, 1, 1, 1, 1, 1, 1, 1, 1, 1]}, "structure": {"lattice_angstrom": [[4.0622, 0.0, 0.0], [-2.0311, 3.5179, 0.0], [0.0, 0.0, 45.36]], "symbols": ["Mg", "Se", "Mg", "Se", "Se", "Tl", "Tl", "Se", "Se", "Mg", "Se", "Mg", "Se", "Se", "Tl", "Tl", "Se", "Se"], "positions_angstrom": [[0.0, 2.345, 16.003], [0.0, 0.0, 14.426], [2.031, 1.173, 12.849], [2.031, 1.173, 17.283], [0.0, 2.345, 11.569], [2.031, 1.173, 19.851], [0.0, 2.345, 9.002], [0.0, 2.345, 21.175], [2.031, 1.173, 7.678], [0.0, 2.345, 32.51], [0.0, 0.0, 30.933], [2.031, 1.173, 29.356], [2.031, 1.173, 33.791], [0.0, 2.345, 28.077], [2.031, 1.173, 36.358], [0.0, 2.345, 25.509], [0.0, 2.345, 37.682], [2.031, 1.173, 24.184]], "layer": [0, 0, 0, 0, 0, 0, 0, 0, 0, 1, 1, 1, 1, 1, 1, 1, 1, 1]}, "run_times": ["r²SCAN+rVV10 relaxation of the lattice in the DFT code, 2 runs (18 atoms): 207 to 344 s each on 16 vCPUs (AMD EPYC, Intel Xeon).", "r²SCAN+rVV10 relaxation, 3 runs (9 to 18 atoms): 14 to 34 s each on 16 vCPUs (AMD EPYC).", "r²SCAN+rVV10 single points, 13 runs (18 atoms): 178 to 1,374 s each on 16 vCPUs (AMD EPYC, Intel Xeon).", "r²SCAN+rVV10 band edges, 4 runs (9 to 18 atoms): 6 to 30 s each on 16 vCPUs (AMD EPYC, Intel Xeon).", "r²SCAN spin–orbit band edges (9 atoms): 92 s on 16 vCPUs (Intel Xeon).", "HSE06 band edges, 2 runs (9 to 18 atoms): 41 to 110 s each on 16 vCPUs (AMD EPYC).", "r²SCAN spin–orbit band edges (18 atoms): 97 s on 60 vCPUs (AMD EPYC)."]}